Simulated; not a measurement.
{"formula": "TiVC2", "space_group": "P6_3/mmc", "property": "optical response and colour of a metal", "method": {"name": "r²SCAN", "program": "dft", "known_error": "In our tests on 21 metals, its reflectance near 633 nm missed the measured one by 4 percentage points in the median, but by 19 to 28 in copper, TiN and AuAl₂, and in an earlier test by 38 in VN."}, "notes": ["The spectrum is that of independent particles, without local fields or spin–orbit coupling. The free electrons' damping isn't calculated, but taken as 0.1 eV. The transitions between bands are smeared by 0.1 eV, and their lifetimes, which would smooth peaks and dips, are left out.", "A reflectance is a flat surface's at normal incidence, and the colour is that of its mirror reflection in daylight. They and ε are means over polarisations. The film is free-standing and has that mean ε, and the sunlight is AM1.5G. The sphere is far smaller than the wavelength, and a value for a range is a mean over photon energy. The dip is the lowest clear local minimum from 390 to 750 nm, and its place is only rough.", "These are the figures of the magnetic order that is given, and can change much with that order. The plasma energy and colour can be far off if the moments are false.", "The lowest plasmon is taken as the first energy at which ε₁ rises through zero with an ε₂ under 2, or under 5 if that zero is sharp. The strongest peak of energy loss can lie far higher. Over 8 eV ε₁ often grazes zero, so the plasmon can be many eV wide, and another zero could have counted. Its energy hasn't been tested against measurement."], "caution": "The crystal's structure or ground state is in some doubt; see the notes after the results.", "values": {"unscreened_plasma_energy_of_free_electrons_eV": 3.53, "least_unscreened_plasma_energy_over_polarisations_eV": 3.34, "polarisation_of_plasmon_and_onset": "along c", "lowest_plasmon_eV": 12.61, "interband_onset_eV": null, "reflectance_percent": {"450 nm": 44, "550 nm": 54, "633 nm": 59, "650 nm": 59}, "permittivity_at_633_nm": {"ε1": 0.66, "ε2": 27}, "dip_in_reflectance": {"wavelength_nm": 420, "reflectance_percent": 43}, "interband_ε2": {"0.5 eV": 15, "0.75 eV": 13, "1 eV": 16, "1.25 eV": 28, "1.5 eV": 40, "2 eV": 26, "3 eV": 14, "5 eV": 10}, "colour_CIELAB": {"L*": 79, "a*": 1, "b*": 10, "C*": 10}, "sunlight_absorbed_by_an_opaque_piece_percent": 46, "daylight_through_a_10_nm_film_percent": 22, "width_of_hyperbolic_range_eV": 0.0, "absorption_of_a_small_sphere_in_water_um2_per_um3": {"400 to 700 nm": 13, "700 to 1350 nm": 2.7}, "mean_interband_ε2_from_800_to_2500_nm": 22}, "structure": {"cell": {"a": 2.995, "c": 9.782}, "sites": [["Ti", "2a", 0, 0, 0], ["V", "2c", "1/3", "2/3", 0.25], ["C", "4f", "1/3", "2/3", 0.6289]], "relaxed_in": "r²SCAN", "starting_structure": "a calculated one from the Alexandria database"}, "ground_state": {"method": "r²SCAN", "program": "dft", "energy_above_hull_meV_per_atom": 85, "magnetic_order": "ferromagnetic"}, "notes_on_the_results": {"notes": ["The free electrons' plasma energy is 3.53 eV (3.3 across c and 3.9 along c). The plasmon is given for light polarised along c, where the crystal conducts best. That polarisation's ε₁ first rises through zero at 0.77 eV, but with an ε₂ of 12 that is too damped to count as a plasmon. The lowest zero that is sharp, or has little loss, is the plasmon at 12.61 eV.", "Up to 8 eV, the mean ε₂ of the transitions between bands has local peaks of 39 at 1.5 eV and 17 at 3.4 eV. For light polarised along c, the ε₂ of the transitions between bands is already over 1 at 0.3 eV, the lowest energy that is looked at, so no onset is given. A clear window, in which it stays under 1 just above the plasmon, is looked for only where the plasmon lies under 5 eV.", "At 633 nm, by axis, ε is −2.6 + 28i across c and 7.2 + 27i along c. Depending on the polarisation, it reflects 60% across c and 55% along c, a contrast of 6 points by the unrounded values.", "The absorption of a small sphere of it in water has no strong, clear peak between 0.5 and 5 eV, but rises to 47 μm² per μm³ by 5 eV. The sphere's plasmon needs ε₁ near −3.5 and a small ε₂.", "From 4.68 eV to 6.05 eV, ε₁ is negative for one polarisation and positive for another, and that is the widest of several such stretches. But to count as hyperbolic it has to be larger in size than ε₂ in both, and no such range is 0.05 eV wide. Within that stretch it comes nearest at 5.68 eV, where ε is 1.6 + 11i across c and −1.6 + 11i along c.", "The remaining notes are on the crystal's structure and ground state.", "Another structure of this formula, one from the Materials Project in space group R-3m, lies 61 meV per atom below the crystal.", "DFT often gives a metal weak moments that the real one lacks, so this one's may not be real."]}, "run_times": {"this_property": ["r²SCAN single point with independent-particle optics (8 atoms, 1,734 k-points, 81 bands, k·p interpolation between the k-points, spin-polarised): 2.2 min on 4 vCPUs (AMD EPYC)."]}}